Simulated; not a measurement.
{"formula": "Ag2MgZr2F14", "space_group": "C2/m", "property": "refractive index and optical absorption", "method": {"name": "r²SCAN by independent particles, moved to HSE06's gap, without excitons, local fields, phonons or spin–orbit coupling", "program": "dft", "known_error": "We have no test on magnets, and in our tests on 54 other crystals with direct gaps over 1.2 eV, it missed the refractive index measured below the gap by 3% on average."}, "notes": ["The onsets share the error of HSE06's gap. We have no test on such magnets, and in our tests on 44 magnetic insulators of 3d metals HSE06 missed the measured gap by 0.7 eV on average.", "The remaining notes are on the crystal's structure and ground state.", "r²SCAN can choose the wrong magnetic order, or give one to a crystal that really has none."], "caution": "Some of these results are doubtful; see the notes after them.", "values": {"refractive_index_at_long_wavelengths": 1.68, "electronic_permittivity": 2.81, "refractive_index_at_589_nm": 1.78, "refractive_index_at_589_nm_by_polarisation": {"at 32° from c": 1.49, "along b": 1.72, "at 31° from a": 2.07}, "birefringence_at_long_wavelengths": 0.395, "birefringence_at_589_nm": 0.58, "abbe_number": 6.3, "onset_of_direct_absorption_at_1_per_μm_eV": 3.06, "onset_above_band_gap_eV": 0.07, "onset_of_direct_absorption_at_10_per_μm_eV": 3.23, "direct_absorption_at_589_nm_per_μm": 0, "efficiency_of_an_ideal_solar_cell_0.5_μm_thick_by_direct_absorption_percent": 3.8}, "structure": {"cell": {"a": 8.971, "b": 6.626, "c": 9.157, "beta": 91.02}, "sites": [["Ag", "4i", 0.1921, 0, 0.3872], ["Mg", "2a", 0, 0, 0], ["Zr", "4i", 0.3899, 0, 0.7965], ["F", "2b", 0, 0.5, 0], ["F", "2c", 0, 0, 0.5], ["F", "4i", 0.1892, 0, 0.8889], ["F", "4i", 0.4026, 0, 0.2863], ["F", "8j", 0.0848, 0.2019, 0.1396], ["F", "8j", 0.1855, 0.3198, 0.3779]], "relaxed_in": "r²SCAN", "starting_structure": "a guess, made by putting other elements into another crystal's structure, and relaxing or resizing it with learned potentials"}, "ground_state": {"method": "r²SCAN", "program": "dft", "energy_above_hull_meV_per_atom": 3, "magnetic_order": "antiferromagnetic"}, "notes_on_the_results": {"notes": ["Every transition is moved up by 1.88 eV, which makes the least direct gap 3.06 eV, as in HSE06. The band gap in HSE06 is 2.99 eV, and without phonons nothing is absorbed between the two.", "The transition across r²SCAN's least direct gap is forbidden or nearly so: its Kane energy 2|p|²/m is under 0.01 eV. No transition at that point up to 3.0 eV higher has a mean Kane energy of 1 eV.", "Some polarisation reaches 1 per μm at 3.06 eV, and at 4.85 eV all of them do, a spread of 1.79 eV. The first polarisation lies at 3° from b and the last nearly perpendicular to the bc plane, 88° apart.", "Up to 10 eV, the mean ε₂, smoothed, has 5 peaks, of which the lowest in energy and the most prominent are 5.7 at 3.3 eV, 2.4 at 4.0 eV, 0.56 at 5.5 eV and 0.87 at 6.4 eV.", "Sunlight (AM1.5G) offers 1.9 mA/cm² above the band gap of 2.99 eV, of which a film 500 nm thick on a mirror, with no reflection at its front, absorbs 1.5 by direct transitions. With only the radiative loss of a perfect absorber with that gap, a film's efficiency would be 3.8%. That is as uncertain as the absorption near the edge.", "The shift exceeds the gap that it corrects, so the strength of the absorption near the edge is uncertain. Where that absorption is strong, the index is uncertain too, even at long wavelengths. In a magnet one shift for all transitions is crude, and those within an ion's own shell, which colour many such crystals, are missing.", "The remaining notes are on the crystal's structure and ground state.", "Without a U, the gap in r²SCAN of a compound with moments on an open d shell can be several times too narrow."]}, "run_times": {"this_property": ["HSE06 single point with band energies (38 atoms, 16 k-points, bands at 5 k-points, spin-polarised): 78 s on 32 vCPUs (AMD EPYC).", "r²SCAN single point with independent-particle optics, 2 runs (38 atoms, 96 k-points, spin-polarised): 2.7 min (1 k-point for the optics, 69 empty bands) and 67 min (135 empty bands) on 16 vCPUs (AMD EPYC).", "Together these used 19 vCPU-hours."]}}